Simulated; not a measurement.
{"formula": "PrGaO3", "space_group": "Pnma", "property": "phonon spectrum", "method": {"name": "harmonic phonons by finite displacements in r²SCAN", "program": "Our DFT code for the forces and phonopy 4.13 for the interpolation, with our own scripts for the force constants and sums", "known_error": "In our tests of r²SCAN on insulators without moments, the highest optical frequency at Γ, without any longitudinal shift, was typically 1.3% from the measured one (91 crystals) and the entropy at 298 K 1.2% (62), with nine in ten within about 6 and 4%, but one soft polar mode was 30% too low."}, "notes": ["The force constants are from frozen waves at 8 distinct wavevectors, on a superlattice that is at least 10 Å across.", "The LO–TO splitting is from Born charges and ε∞ found by perturbation theory in our DFT code with r²SCAN.", "The sums over the modes are given whether or not the crystal survives to each temperature, and leave out anharmonicity and thermal expansion.", "The sums also lack the part of the 4f electrons that are held in the core.", "An instability between the calculated wavevectors could be missed, as could a weak one to a uniform strain.", "The Debye temperature is that of a Debye spectrum with the same mean frequency, and can lie far from the usual one, which rests on the sound waves.", "The dispersion's lines are in the reciprocal axes of the conventional cell, and run from Γ up to the wave that doubles the primitive cell. A point with * is interpolated, which is least sure for the lowest branches, and can make a real mode imaginary. At ζ = 0 the longitudinal modes have their shift for that direction.", "Wavevectors q are in the reciprocal axes of the conventional cell.", "Our tests of these vibrations against measurement had no crystal with a partly filled 4f shell in the core.", "The remaining notes are on the crystal's structure and ground state.", "Pr is calculated as trivalent, with its 4f electrons held in the core, so their moment and levels are left out. Its PAW file is pslibrary's, regenerated with an added f projector that was set by agreement with VASP.", "Pr's filled 4f level can really lie above the anions' bands, and narrow the gap greatly.", "The gap in r²SCAN is usually too narrow, unless a real 4f level lies inside it."], "caution": "The crystal's structure or ground state is in some doubt; see the notes after the results.", "values": {"has_imaginary_modes": false, "highest_frequency_cm-1": 701, "optical_frequencies_at_gamma_cm-1": [88, 93, 111, 118, 123, 148, 150, 151, 167, 167, 171, 173, 178, 179, 182, 196, 205, 217, 239, 254, 272, 274, 275, 278, 285, 294, 294, 298, 300, 310, 322, 337, 338, 352, 352, 354, 371, 372, 400, 400, 407, 429, 439, 441, 454, 468, 516, 526, 544, 556, 567, 576, 580, 601, 620, 677, 701], "frequencies_at_zone_boundary_cm-1": {"q = (0, 1/2, 0)": [69, 69, 74, 74, 117, 117, 122, 122, 136, 136, 138, 138, 162, 162, 176, 176, 207, 207, 216, 216, 227, 227, 243, 243, 280, 280, 283, 283, 294, 294, 307, 307, 319, 319, 338, 338, 353, 353, 367, 367, 402, 402, 432, 432, 451, 451, 476, 476, 494, 494, 521, 521, 563, 563, 590, 590, 632, 632, 694, 694], "q = (1/2, 0, 1/2)": [73, 73, 94, 94, 110, 110, 110, 110, 112, 112, 151, 151, 169, 169, 176, 176, 198, 198, 239, 239, 243, 243, 258, 258, 273, 273, 296, 296, 311, 311, 317, 317, 320, 320, 364, 364, 376, 376, 377, 377, 403, 403, 404, 404, 414, 414, 517, 517, 530, 530, 548, 548, 570, 570, 579, 579, 628, 628, 672, 672], "q = (0, 0, 1/2)": [78, 78, 92, 92, 95, 95, 120, 120, 126, 126, 140, 140, 177, 177, 202, 202, 205, 205, 221, 221, 233, 233, 244, 244, 256, 256, 278, 278, 292, 292, 305, 305, 317, 317, 344, 344, 347, 347, 395, 395, 398, 398, 408, 408, 466, 466, 496, 496, 505, 505, 527, 527, 546, 546, 564, 564, 666, 666, 686, 686], "q = (1/2, 0, 0)": [82, 82, 92, 92, 102, 102, 120, 120, 125, 125, 136, 136, 170, 170, 208, 208, 213, 213, 220, 220, 238, 238, 252, 252, 276, 276, 279, 279, 298, 298, 309, 309, 328, 328, 344, 344, 347, 347, 395, 395, 400, 400, 434, 434, 470, 470, 485, 485, 509, 509, 525, 525, 539, 539, 564, 564, 659, 659, 681, 681], "q = (1/2, 1/2, 0)": [82, 82, 82, 82, 104, 104, 104, 104, 130, 130, 130, 130, 201, 201, 201, 201, 220, 220, 220, 220, 239, 239, 239, 239, 277, 277, 277, 277, 288, 288, 288, 288, 334, 334, 334, 334, 385, 385, 385, 385, 410, 410, 410, 410, 496, 496, 496, 496, 517, 517, 517, 517, 528, 528, 528, 528, 677, 677, 677, 677], "q = (0, 1/2, 1/2)": [84, 84, 93, 93, 99, 99, 115, 115, 122, 122, 126, 126, 200, 200, 203, 203, 217, 217, 219, 219, 234, 234, 241, 241, 250, 250, 255, 255, 285, 285, 303, 303, 325, 325, 329, 329, 363, 363, 380, 380, 401, 401, 411, 411, 496, 496, 508, 508, 509, 509, 517, 517, 529, 529, 540, 540, 681, 681, 683, 683], "q = (1/2, 1/2, 1/2)": [88, 88, 88, 88, 104, 104, 104, 104, 127, 127, 127, 127, 184, 184, 184, 184, 232, 232, 232, 232, 241, 241, 241, 241, 276, 276, 276, 276, 318, 318, 318, 318, 338, 338, 338, 338, 367, 367, 367, 367, 404, 404, 404, 404, 490, 490, 490, 490, 521, 521, 521, 521, 567, 567, 567, 567, 662, 662, 662, 662]}, "dispersion_cm-1": {"(ζ, 0, 0)": {"ζ = 0": [0, 0, 0, 88, 93, 111, 118, 125, 148, 150, 151, 167, 167, 171, 178, 179, 182, 190, 196, 205, 217, 243, 254, 272, 274, 278, 285, 285, 294, 298, 300, 307, 322, 337, 338, 351, 352, 354, 371, 372, 400, 400, 407, 424, 439, 441, 454, 468, 495, 516, 537, 544, 556, 576, 580, 601, 620, 640, 677, 701], "ζ = 1/4*": [48, 56, 66, 96, 105, 112, 117, 119, 136, 136, 137, 147, 171, 176, 183, 193, 197, 202, 216, 218, 223, 242, 245, 269, 273, 282, 282, 291, 294, 295, 299, 313, 328, 332, 341, 350, 350, 354, 359, 393, 396, 414, 428, 436, 445, 448, 460, 477, 496, 519, 521, 532, 550, 565, 573, 586, 646, 649, 672, 697], "ζ = 1/2": [82, 82, 92, 92, 102, 102, 120, 120, 125, 125, 136, 136, 170, 170, 208, 208, 213, 213, 220, 220, 238, 238, 252, 252, 276, 276, 279, 279, 298, 298, 309, 309, 328, 328, 344, 344, 347, 347, 395, 395, 400, 400, 434, 434, 470, 470, 485, 485, 509, 509, 525, 525, 539, 539, 564, 564, 659, 659, 681, 681]}, "(0, ζ, 0)": {"ζ = 0": [0, 0, 0, 88, 93, 111, 118, 123, 148, 150, 151, 167, 168, 171, 173, 178, 182, 195, 196, 205, 217, 239, 254, 274, 275, 278, 285, 289, 294, 298, 300, 310, 317, 322, 337, 351, 352, 354, 371, 372, 400, 400, 407, 429, 439, 441, 454, 468, 516, 516, 526, 544, 558, 567, 580, 601, 620, 641, 677, 701], "ζ = 1/4*": [40, 40, 65, 84, 94, 109, 121, 124, 142, 143, 146, 158, 164, 167, 174, 178, 193, 202, 207, 213, 215, 232, 247, 269, 277, 277, 283, 293, 293, 293, 306, 308, 310, 328, 331, 349, 350, 355, 367, 372, 400, 406, 421, 437, 437, 439, 463, 469, 509, 518, 524, 526, 559, 565, 583, 598, 624, 638, 684, 700], "ζ = 1/2": [69, 69, 74, 74, 117, 117, 122, 122, 136, 136, 138, 138, 162, 162, 176, 176, 207, 207, 216, 216, 227, 227, 243, 243, 280, 280, 283, 283, 294, 294, 307, 307, 319, 319, 338, 338, 353, 353, 367, 367, 402, 402, 432, 432, 451, 451, 476, 476, 494, 494, 521, 521, 563, 563, 590, 590, 632, 632, 694, 694]}, "(0, 0, ζ)": {"ζ = 0": [0, 0, 0, 88, 93, 111, 118, 123, 148, 150, 151, 167, 167, 171, 173, 179, 182, 193, 196, 205, 217, 239, 257, 272, 274, 275, 285, 294, 294, 294, 298, 310, 322, 337, 338, 338, 351, 352, 354, 372, 400, 400, 407, 429, 439, 440, 454, 468, 516, 526, 544, 556, 556, 567, 576, 580, 620, 653, 677, 701], "ζ = 1/4*": [47, 55, 86, 92, 97, 98, 117, 122, 135, 137, 139, 148, 172, 182, 185, 185, 186, 199, 211, 215, 219, 245, 247, 269, 273, 274, 277, 286, 290, 293, 299, 299, 321, 325, 344, 345, 350, 362, 364, 365, 404, 411, 421, 423, 430, 445, 457, 495, 524, 526, 531, 542, 553, 556, 556, 572, 657, 657, 674, 698], "ζ = 1/2": [78, 78, 92, 92, 95, 95, 120, 120, 126, 126, 140, 140, 177, 177, 202, 202, 205, 205, 221, 221, 233, 233, 244, 244, 256, 256, 278, 278, 292, 292, 305, 305, 317, 317, 344, 344, 347, 347, 395, 395, 398, 398, 408, 408, 466, 466, 496, 496, 505, 505, 527, 527, 546, 546, 564, 564, 666, 666, 686, 686]}}, "density_of_states": {"bin_width_cm-1": 40, "percent_of_modes": [0, 2, 10, 7, 6, 10, 8, 9, 9, 6, 6, 3, 6, 8, 3, 0, 5, 2]}, "mean_frequency_cm-1": 325, "mean_frequency_by_element_cm-1": {"Pr": 138, "Ga": 242, "O": 415}, "debye_temperature_of_the_mean_frequency_K": 624, "widest_gap_cm-1": 19, "branch_groups": [{"branches": 56, "range_cm-1": [0, 601], "kinetic_energy_percent": {"O": 57, "Pr": 21, "Ga": 21}}, {"branches": 4, "range_cm-1": [620, 701], "kinetic_energy_percent": {"O": 96}}], "zero_point_energy_meV_per_atom": 60.5, "vibrational_free_energy_meV_per_atom": {"50 K": 60, "100 K": 59, "200 K": 49, "298 K": 32, "600 K": -59, "1000 K": -235}, "vibrational_entropy_J_per_K_mol_atoms": {"50 K": 1.2, "100 K": 4.9, "200 K": 13.4, "298 K": 20.6, "600 K": 36.0, "1000 K": 48.2}, "isochoric_heat_capacity_J_per_K_mol_atoms": {"50 K": 2.9, "100 K": 8.3, "200 K": 16.1, "298 K": 19.9, "600 K": 23.4, "1000 K": 24.4}, "isochoric_specific_heat_at_298_K_J_per_g_K": 0.385, "mean_on_site_force_constant_N_per_m": {"Pr": 208, "Ga": 276, "O": 182}, "rms_displacement_along_one_axis_at_298_K_Å": {"Pr": 0.068, "Ga": 0.059, "O": 0.077}, "rms_displacement_along_one_axis_at_0_K_Å": {"Pr": 0.032, "Ga": 0.034, "O": 0.055}, "rms_displacement_by_axis_at_298_K_Å": {"Pr": {"a": 0.071, "b": 0.065, "c": 0.067}, "Ga": {"a": 0.059, "b": 0.058, "c": 0.058}, "O": {"a": 0.079, "b": 0.076, "c": 0.075}}}, "structure": {"cell": {"a": 5.505, "b": 7.757, "c": 5.477}, "sites": [["Pr", "4c", 0.0358, 0.25, 0.4913], ["Ga", "4a", 0, 0, 0], ["O", "4c", 0.4863, 0.25, 0.5746], ["O", "8d", 0.2178, 0.5403, 0.7187]], "relaxed_in": "r²SCAN", "starting_structure": "a calculated one from the Materials Project"}, "ground_state": {"method": "r²SCAN", "program": "our DFT code", "energy_above_hull_meV_per_atom": 0, "magnetic_order_without_4f_moments": "none"}, "notes_on_the_results": {"notes": ["The optical frequencies at Γ are without the shift of the longitudinal modes, which takes none above the highest.", "The zone's boundary is listed only where a wave doubles the cell. The softest mode there has 73% of its kinetic energy on Pr, 14% on Ga and 12% on O, and moves the atoms mostly along a. Pr moves furthest.", "The remaining notes are on the crystal's structure and ground state.", "Only estimates put some other structures of this formula higher, so one may still be lower. They rest partly on a stored DFT result in VASP's r²SCAN, shifted by a fit to the scale of our DFT code's r²SCAN, and partly on structures that a learned potential relaxed, and DFT didn't."]}, "run_times": {"this_property": ["Our DFT code, r²SCAN single point, 21 runs (20 atoms, 64 k-points): 21 to 29 s each on 4 vCPUs (AMD EPYC), summing to 9.2 min.", "Our DFT code, r²SCAN single point, 60 runs (40 atoms, 32 k-points): 17 to 28 s each on 16 vCPUs (AMD EPYC), summing to 22 min.", "Our DFT code, r²SCAN DFPT permittivity and Born charges with their ground state (20 atoms, 36 k-points, 144-point k-mesh for the field's response in a reduced basis): 2.8 min on 16 vCPUs (Intel Xeon).", "phonopy, phonon spectrum and thermal properties from given force constants (20 atoms): 7 s on 4 vCPUs (Intel Xeon).", "phonopy, phonon density of states from given force constants (20 atoms): 2 s on 4 vCPUs (Intel Xeon).", "phonopy, phonon dispersion from given force constants (20 atoms): 1 s on 4 vCPUs (Intel Xeon).", "Together these used 7.1 vCPU-hours."]}}